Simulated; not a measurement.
{"formula": "Hf2WAl", "space_group": "P4/mmm", "property": "electric field gradients and quadrupole couplings", "method": {"name": "r²SCAN", "program": "dft", "known_error": "In our tests on 74 crystals, 83 quadrupole couplings of various elements lay typically 10% from the measured ones, and within 25% four times in five, though small ones can be far off."}, "notes": ["The gradients are for atoms at rest. Vzz is the tensor's principal value of largest size. A coupling is the size of eQVzz/h, for the isotope's tabulated quadrupole moment Q (Stone, IAEA, INDC(NDS)-0833, 2021).", "Spin–orbit coupling is left out, which can move the gradients at and beside Hf and W. In our tests it moved some heavy elements' by next to nothing, and Bi's in Bi₂Se₃ by over half.", "We haven't compared a gradient at W with measurement, so the known error doesn't cover it."], "caution": "Some of these results are doubtful; see the notes after them.", "structure": {"cell": {"a": 3.411, "c": 6.408}, "sites": [["Hf", "2g", 0, 0, 0.2393], ["W", "1c", 0.5, 0.5, 0], ["Al", "1d", 0.5, 0.5, 0.5]], "relaxed_in": "r²SCAN", "starting_structure": "a calculated one from the Alexandria database"}, "values": {"sites": {"Hf": {"Vzz_1e21_V_per_m2": 3.19, "asymmetry": 0.0, "isotope": "177Hf", "quadrupole_coupling_size_MHz": 260, "highest_NQR_line_MHz": 55.7}, "W": {"Vzz_1e21_V_per_m2": 18.5, "asymmetry": 0.0}, "Al": {"Vzz_1e21_V_per_m2": -0.66, "asymmetry": 0.0, "Vzz_axis": "along c (towards a neighbouring W)", "isotope": "27Al", "quadrupole_coupling_size_MHz": 2.34, "highest_NQR_line_MHz": 0.703}}}, "ground_state": {"method": "r²SCAN", "program": "dft", "energy_above_hull_meV_per_atom": 90, "magnetic_order": "none"}, "notes_on_the_results": {"notes": ["By Löwdin's projections, Al's p orbital along the axis of Vzz holds 0.88 electrons, and the two across it 0.83 each on average. These counts move charge from anions to cations, so they compare only between sites with like neighbours, and to about 0.03 electron. In our tests an imbalance of under 0.2 electron followed the gradient poorly.", "At Hf and W, a coarser mesh of k-points may change the gradient by up to a quarter, or by 0.04 × 10²¹ V/m² where it is small."]}, "run_times": {"this_property": ["r²SCAN single point with electric field gradients (4 atoms, 13,750 k-points): 17 s on 16 vCPUs (AMD EPYC).", "r²SCAN single point with electric field gradients (4 atoms, 5,202 k-points): 19 s on 4 vCPUs (AMD EPYC).", "r²SCAN single point (4 atoms, 2,744 k-points): 34 s on 4 vCPUs (Intel Xeon).", "Together these used 8.1 vCPU-minutes."]}}